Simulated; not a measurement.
{"series": "Mn in place of Al at the grain boundaries of IrAl (CsCl type)", "what_changes": "the boundary", "about": "These values are gathered from the members' own records, and the series may have further members that aren't given here. A pair of members is compared in the methods that have both. The methods disagree on it if two put it in opposite orders, each by more than any stated margin, and it's otherwise too close to tell if one is within that margin. Signs are counted likewise. A percentage is null where the mean size is within the margin. Agreement between methods doesn't show that they're right.", "quantities": [{"quantity": "segregation energy, in eV: the guest's lowest form at the boundary less its lowest in the bulk, so negative where it's bound", "methods_and_checks": ["r²SCAN relaxations, from a learned potential's search, with the other methods as single points on those structures, scaled to their own lattices. They're at 0 K, with one guest in a small periodic cell. A guest is kept to its named sort of site, in the bulk too, though it may prefer another. In our tests on 6 cases in conducting compounds, twice the area moved the lowest segregation energy by 0.03 eV on average (3% of the mean size, and at most 0.05 eV), and the change in the work of separation by 0.02 eV on average (2% of the mean size, and at most 0.03 eV). Harder searches on other potentials found a form over 0.05 eV lower, in the bulk or at the boundary, in 1 of 20 random cases, and on the faces in 1 of 20. The wider cells were of NiAl, RuAl and TiN, the searches were in those, ZrN and TaN, and neither had a silicide or an antisite. Too few measurements could be compared to pass or fail our segregation energies in conducting compounds. Against the only one, a loosely measured free energy in NiAl, r²SCAN bound the guest too strongly, by 438% of the measured size."], "members": [{"member": "Σ3 (112)[1-10] symmetric tilt boundary", "r²SCAN": -0.06, "PBEsol": -0.07, "RPBE": -0.06}, {"member": "Σ5 (310)[001] symmetric tilt boundary", "r²SCAN": -0.06, "PBEsol": 0.04, "RPBE": -0.01}, {"member": "Σ3 (111)[1-10] symmetric tilt boundary", "r²SCAN": -0.07, "PBEsol": 0.09, "RPBE": -0.03}], "agreement": {"margin": 0.05, "PBEsol against r²SCAN": {"on_each_member's_sign": {"agree": 1, "disagree": 1, "too_close_to_tell": 1}, "on_each_pair's_order": {"agree": 0, "disagree": 0, "too_close_to_tell": 3}, "mean_difference": 0.0833, "mean_absolute_difference_as_percent_of_the_mean_size": 142.1, "mean_absolute_difference_in_changes_between_members_as_percent_of_their_mean_size": null}, "RPBE against r²SCAN": {"on_each_member's_sign": {"agree": 1, "disagree": 0, "too_close_to_tell": 2}, "on_each_pair's_order": {"agree": 0, "disagree": 0, "too_close_to_tell": 3}, "mean_difference": 0.03, "mean_absolute_difference_as_percent_of_the_mean_size": 47.4, "mean_absolute_difference_in_changes_between_members_as_percent_of_their_mean_size": null}}}, {"quantity": "change in the ideal work of separation, in eV for each guest, when the boundary is parted into two free faces, with the guest in its lowest form on or just under either face", "methods_and_checks": ["r²SCAN relaxations, from a learned potential's search, with the other methods as single points on those structures, scaled to their own lattices. They're at 0 K, with one guest in a small periodic cell. A guest is kept to its named sort of site, in the bulk too, though it may prefer another. In our tests on 6 cases in conducting compounds, twice the area moved the lowest segregation energy by 0.03 eV on average (3% of the mean size, and at most 0.05 eV), and the change in the work of separation by 0.02 eV on average (2% of the mean size, and at most 0.03 eV). Harder searches on other potentials found a form over 0.05 eV lower, in the bulk or at the boundary, in 1 of 20 random cases, and on the faces in 1 of 20. The wider cells were of NiAl, RuAl and TiN, the searches were in those, ZrN and TaN, and neither had a silicide or an antisite. Too few measurements could be compared to pass or fail our changes to cohesion in conducting compounds. r²SCAN had the right sign for 0 of 2 guests that mechanical tests find to strengthen NiAl's boundaries, or for 2 of 2 with the guest left where the cut finds it. No other compound was checked."], "members": [{"member": "Σ3 (112)[1-10] symmetric tilt boundary", "r²SCAN": 0.42}, {"member": "Σ5 (310)[001] symmetric tilt boundary", "r²SCAN": 0.3, "PBEsol": 0.36, "RPBE": 0.22}, {"member": "Σ3 (111)[1-10] symmetric tilt boundary", "note": "So its faces are metastable, and the value of a guest that disturbs them is unsure by up to about 0.3 eV.", "r²SCAN": 0.28, "PBEsol": -0.04, "RPBE": 0.12}]}]}